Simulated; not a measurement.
{"formula": "Ti2InN", "space_group": "P6_3/mmc", "property": "optical response and colour of a metal", "method": {"name": "r²SCAN", "program": "dft", "known_error": "In our tests on 21 metals, its reflectance near 633 nm missed the measured one by 4 percentage points in the median, but by 19 to 28 in copper, TiN and AuAl₂, and in an earlier test by 38 in VN."}, "notes": ["The spectrum is that of independent particles, without local fields or spin–orbit coupling. The free electrons' damping isn't calculated, but taken as 0.1 eV. The transitions between bands are smeared by 0.1 eV, and their lifetimes, which would smooth peaks and dips, are left out.", "A reflectance is a flat surface's at normal incidence, and the colour is that of its mirror reflection in daylight. They and ε are means over polarisations. The film is free-standing and has that mean ε, and the sunlight is AM1.5G. The sphere is far smaller than the wavelength, and a value for a range is a mean over photon energy.", "The lowest plasmon is taken as the first energy at which ε₁ rises through zero with an ε₂ under 2, or under 5 if that zero is sharp. The strongest peak of energy loss can lie far higher. Over 8 eV ε₁ often grazes zero, so the plasmon can be many eV wide, and another zero could have counted. Its energy hasn't been tested against measurement."], "structure": {"cell": {"a": 3.072, "c": 14.001}, "sites": [["Ti", "4f", "1/3", "2/3", 0.5795], ["In", "2c", "1/3", "2/3", 0.25], ["N", "2a", 0, 0, 0]], "relaxed_in": "r²SCAN", "starting_structure": "a calculated one from the Materials Project"}, "values": {"unscreened_plasma_energy_of_free_electrons_eV": 3.4, "polarisation_of_plasmon_and_onset": "none, as they are those of the mean ε", "lowest_plasmon_eV": 14.49, "interband_onset_eV": null, "reflectance_percent": {"450 nm": 50, "550 nm": 56, "633 nm": 53, "650 nm": 54}, "permittivity_at_633_nm": {"ε1": 2.8, "ε2": 22}, "interband_ε2": {"0.5 eV": 45, "0.75 eV": 31, "1 eV": 27, "1.25 eV": 23, "1.5 eV": 25, "2 eV": 21, "3 eV": 12, "5 eV": 11}, "colour_CIELAB": {"L*": 79, "a*": -3, "b*": 4, "C*": 5}, "sunlight_absorbed_by_an_opaque_piece_percent": 46, "daylight_through_a_10_nm_film_percent": 21, "width_of_hyperbolic_range_eV": 0.0, "absorption_of_a_small_sphere_in_water_um2_per_um3": {"400 to 700 nm": 15, "700 to 1350 nm": 4.8}, "mean_interband_ε2_from_800_to_2500_nm": 29}, "ground_state": {"method": "r²SCAN", "program": "dft", "energy_above_hull_meV_per_atom": 0, "magnetic_order": "none"}, "notes_on_the_results": {"notes": ["The mean ε₁ first rises through zero at 0.77 eV, but with an ε₂ of 32 that is too damped to count as a plasmon. The lowest zero that is sharp, or has little loss, is the plasmon at 14.49 eV.", "Up to 8 eV, the mean ε₂ of the transitions between bands has a local peak of 14 at 4.7 eV. It is already over 1 at 0.3 eV, the lowest energy that is looked at, so no onset is given. A clear window, in which it stays under 1 just above the plasmon, is looked for only where the plasmon lies under 5 eV.", "At 633 nm, depending on the polarisation, it reflects 55% across c and 49% along c, a contrast of 6 points.", "The absorption of a small sphere of it in water has no strong, clear peak between 0.5 and 5 eV, but rises to 47 μm² per μm³ by 5 eV. The sphere's plasmon needs ε₁ near −3.5 and a small ε₂.", "From 2.22 eV to 3.17 eV, ε₁ is negative for one polarisation and positive for another, and that is the widest of several such stretches. But to count as hyperbolic it has to be larger in size than ε₂ in both, and no such range is 0.05 eV wide. Within that stretch it comes nearest at 2.72 eV, where ε is −2.6 + 15i across c and 2.1 + 14i along c."]}, "run_times": {"this_property": ["r²SCAN single point with independent-particle optics (8 atoms, 588 k-points, 56 empty bands): 12 min on 4 vCPUs (AMD EPYC)."]}}